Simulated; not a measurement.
{"formula": "WMoPd4", "space_group": "P4/mmm", "property": "relaxed structure and formation energy", "method": {"name": "r²SCAN", "program": "dft", "known_error": "On alloys and other crystals with few anions or none in our tests, it missed measured formation enthalpies by 0.05 eV per atom and volumes by 1.5% on average. Its competing phases and elements may have used any of our builds. Put on one zero, their energies agreed within 0.13 meV per atom in nine of ten, but about one magnetic run in fifty ended in another state."}, "notes": ["A learned potential took the relaxation's first steps, and DFT finished it. No distortion of lower symmetry was looked for, except any that an order of spins or orbitals brings, so the crystal may be unstable against one.", "The values with spin–orbit coupling rest on a further run, with no atom moved. All the others leave it out.", "The hull is built from a list of measured and predicted phases of these elements, in the same method. Most of those were relaxed by a learned potential and then loosely by DFT, which in a few left the potential's cell as it was.", "In our tests the cohesive energies of 22 transition metals missed by 0.4 eV per atom on average, and a compound carries its elements' errors in proportion.", "The states at the Fermi level are averaged over about 0.1 eV.", "A label such as Pd1 counts that element's sites, in the structure's order.", "The formation energy is relative to bcc W, bcc Mo and fcc Pd (ferromagnetic in r²SCAN, unlike the real metal; the moments lower that metal by about 10 meV per Pd atom).", "Our list of phases has no other structure of this formula, so none was compared."], "values": {"formation_energy_eV_per_atom": -0.051, "energy_above_hull_meV_per_atom": 31, "cohesive_energy_eV_per_atom": 5.05, "band_gap_eV": 0.0, "states_at_fermi_level_per_eV_per_atom": 0.76, "unenhanced_sommerfeld_coefficient_mJ_per_K2_per_mol_of_atoms": 1.8, "density_g_per_cm3": 13.03, "volume_Å3_per_atom": 14.98, "magnetic_order": "none", "formation_energy_with_spin_orbit_eV_per_atom": -0.043, "band_gap_with_spin_orbit_eV": 0.0, "states_at_fermi_level_with_spin_orbit_per_eV_per_atom": 0.77, "dimensions_of_bonding": 3, "is_polar": false, "nearest_neighbours_Å": {"Mo–Pd": 2.74, "W–Pd": 2.74}, "neighbours": {"W": "8 Pd at 2.74 Å and 4 W at 2.75 Å [cuboctahedron]", "Mo": "8 Pd at 2.74 Å and 4 Mo at 2.75 Å [cuboctahedron]", "Pd1": "4 Mo at 2.74 Å and 8 Pd (4 at 2.75 and 4 at 2.85 Å) [cuboctahedron]", "Pd2": "4 W at 2.74 Å and 8 Pd (4 at 2.75 and 4 at 2.85 Å) [cuboctahedron]"}, "lowest_mixture_of_other_formulas": [{"formula": "WPd8", "space_group": "I4/mmm", "share_of_atoms": 0.75, "formation_energy_eV_per_atom": -0.107, "structure_is_from": "Alexandria"}, {"formula": "WMo", "space_group": "Pm-3m", "share_of_atoms": 0.167, "formation_energy_eV_per_atom": -0.008, "structure_is_from": "OQMD"}, {"formula": "Mo", "share_of_atoms": 0.083}], "energy_above_that_mixture_meV_per_atom": 31}, "structure": {"cell": {"a": 2.746, "c": 11.925}, "sites": [["W", "1a", 0, 0, 0], ["Mo", "1d", 0.5, 0.5, 0.5], ["Pd", "2g", 0, 0, 0.3376], ["Pd", "2h", 0.5, 0.5, 0.1625]], "relaxed_in": "r²SCAN", "before_relaxation": {"source": "a calculated one from the Alexandria database", "space_group": "P4/mmm", "cell": {"a": 2.776, "c": 11.986}, "sites": [["W", "1a", 0, 0, 0], ["Mo", "1d", 0.5, 0.5, 0.5], ["Pd", "2g", 0, 0, 0.3379], ["Pd", "2h", 0.5, 0.5, 0.162]]}}, "notes_on_the_results": {"notes": ["No lower state came from starting with parallel or opposed spins."]}, "run_times": {"relaxation_and_ground_state": ["The learned potential PET-MAD, first guess at the structure, which DFT may not use (6 atoms): 15 s on 4 vCPUs (Intel Xeon).", "r²SCAN single point, 12 runs: from 4 s (6 atoms, 400 k-points, light settings) to 20 s (12 atoms, 200 k-points, spin-polarised, light settings) on 4 vCPUs (AMD EPYC), summing to 2.4 min.", "r²SCAN relaxation (6 atoms, 392 k-points, 6 steps): 14 s on 4 vCPUs (AMD EPYC).", "r²SCAN relaxation (6 atoms, 972 k-points, 4 steps): 11 s on 16 vCPUs (AMD EPYC).", "r²SCAN single point with band energies (6 atoms, 484 k-points, bands at 241 k-points): 21 s on 4 vCPUs (AMD EPYC).", "r²SCAN single point with density of states (6 atoms, 363 k-points, 2,904-point k-mesh for the density of states): 9 s on 4 vCPUs (AMD EPYC).", "r²SCAN+SOC single point with density of states (6 atoms, 363 k-points, 2,904-point k-mesh for the density of states): 19 s on 16 vCPUs (AMD EPYC).", "Together these used 22 vCPU-minutes."]}}